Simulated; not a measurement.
{"material": "A free film of rutile (P4₂/mnm) GeO2 with (110) faces, 4 layers of cations thick, in a 2×1 cell, at its crystal's own lattice, with 1 × (3 O replaced by 2 N) on each face of the cell", "series": ["A free film of rutile (P4₂/mnm) GeO2 with (110) faces, 4 layers of cations thick, in a 2×1 cell, at its crystal's own lattice, with both faces ended alike. What changes is the ending.", "A free film of a compound in the phase rutile (P4₂/mnm) with (110) faces, 4 layers of cations thick, in a 2×1 cell, at its crystal's own lattice, with 1 × (3 O replaced by 2 N) on each face of the cell. What changes is the compound."], "method": "Plane-wave PAW DFT in VASP 6.6.1, with static nuclei and a 600 eV cutoff, on a neutral periodic film of Ge16O26N4 with 14 Å of vacuum and a dipole correction. It was cut from the crystal's r²SCAN+rVV10 structure (indexed on a cell of 4.404, 4.404 and 2.875 Å at 90.0°, 90.0° and 90.0°), with a face of 5.749 × 6.228 Å at 90.0°. Energies are on a 3×3 k-mesh. Levels are on a 3×4 one with Γ, which can miss a band's edge, and so are HSE06's energies, as differences from r²SCAN+rVV10's. One-shot HSE06 is HSE06's energy and levels on r²SCAN+rVV10's orbitals, without self-consistency. There is no vibrational energy, substrate or electrode. The learned potential PET-MAD, with an electrostatic term of ours, relaxed 507 arrangements of a face on 1 cut of the crystal, with the inside held, and then 48 whole films. It also relaxed 4 starts made from the forms that like films take at another thickness or strain, in a smaller cell or in a like compound. With steps from PET-MAD, r²SCAN+rVV10 relaxed 3 structures, and this is the lowest that keeps the phase. The others ended +0.08 and +0.12 eV from it. No larger cell was searched, and no other phase unless this film or a like one fell into it. Its cations were cut only as they can be in the face's smallest cell. Every atom was free, with no symmetry. The other functionals' values are single points on that structure and on its crystal's. By our own marks, a film keeps its phase if at most a twentieth of its middle layers' bonds break, as few are new, and as vectors they lie within 0.35 Å of the crystal's on average. A bond that moves by over 1.2 Å counts as broken.", "known_errors": ["We have no measured energy for this sort of ending.", "The crystals' ionisation energies in HSE06, one-shot or self-consistent, against 9 from photoemission on oxides and GaN: 7% off on average (our mark is 10%), and 3 are too large in size; the changes between them are 71% off (mark 50%), and 24 of 27 go the right way. This missed our marks.", "A search with twice the effort, from another seed, found a lower form, by over 0.02 J/m², in 3 of 34 films with an ending or moved ions that keep their phase. The largest gain was 0.09 J/m², or 8% of their mean surface energy.", "The records give the forms so found, but a film with no such start may have missed as much.", "In PBEsol, Quantum ESPRESSO's energies for each area differ from VASP's by 1.1% on average, in 82 of our bare films.", "On average over the 15 of our bare GeO2 films that had both, one-shot HSE06 differs from self-consistent HSE06 by 0.5% in the energy for each area, +0.01 eV (+0.1%) in the ionisation energy and -0.02 eV (-0.6%) in the gap."], "thickness_at_the_crystal's_density_nm": 1.25, "r²SCAN+rVV10_phase": "Of the 60 bonds that its middle has as cut, it has broken 0, and it has made 0 new. As vectors they lie 0.05 Å from the crystal's. The coordination there is 6.0. So it keeps its phase.", "energies": {"about": "The film's energy over that of its crystal and the gases, for the area of its two faces, so it's their mean. The cell takes up 4 NH3 and gives off 6 H2O, as free molecules at 0 K.", "surface_energy_J_per_m2": {"r²SCAN+rVV10": 2.955, "r²SCAN": 2.648, "PBEsol": 2.311, "LDA": 2.75, "one-shot HSE06": 2.344, "spread_as_percent_of_the_main_value": 22}, "the_compound's_usual_phase": "rutile (P4₂/mnm)", "the_film's_energy_over_that_phase's_crystal_and_the_gases_meV_per_cation": {"r²SCAN+rVV10": 825.5, "r²SCAN": 739.7, "PBEsol": 645.7, "LDA": 768.3, "one-shot HSE06": 655.0}, "coverage": "2.79 × (3 O replaced by 2 N) per nm²", "energy_of_the_change_from_the_bare_film_eV": {"for": "each (3 O replaced by 2 N)", "r²SCAN+rVV10": 3.424, "r²SCAN": 3.332, "PBEsol": 2.932, "LDA": 3.294, "one-shot HSE06": 2.944, "methods_agree_on_the_sign": "yes"}}, "r²SCAN+rVV10_stress": {"about": "The film's stress beyond its crystal's, as the mean of its two faces. It's positive where a face would shrink, and x is along the cell's first axis.", "surface_stress_N_per_m": {"xx": -0.24, "yy": 3.29, "xy": 0.65}}, "levels_eV": {"the_top's_vacuum_over_the_bottom's": {"r²SCAN+rVV10": 0.01, "r²SCAN": 0.01, "PBEsol": 0.01, "LDA": 0.01}, "about_the_edges": "Against the vacuum beside each face. The film's own edges are its last filled and first empty levels, wherever in the film they lie. The crystal's edges are those of the bulk, placed by the mean potential at the middle layers' cations, so they leave out surface states and confinement.", "the_film's_own_edges": {"r²SCAN+rVV10": {"top": {"ionisation_energy": 6.87, "electron_affinity": 5.9}, "bottom": {"ionisation_energy": 6.85, "electron_affinity": 5.88}, "gap": 0.97}, "one-shot HSE06": {"top": {"ionisation_energy": 7.65, "electron_affinity": 5.6}, "bottom": {"ionisation_energy": 7.64, "electron_affinity": 5.58}, "gap": 2.06}}, "the_crystal's_edges": {"r²SCAN+rVV10": {"top": {"ionisation_energy": 8.17, "electron_affinity": 5.71}, "bottom": {"ionisation_energy": 8.16, "electron_affinity": 5.7}, "gap": 2.46}, "one-shot HSE06": {"top": {"ionisation_energy": 9.07, "electron_affinity": 5.39}, "bottom": {"ionisation_energy": 9.06, "electron_affinity": 5.38}, "gap": 3.68}}, "change_in_the_crystal's_ionisation_energy_from_the_bare_film_as_the_faces'_mean": {"r²SCAN+rVV10": -0.37, "one-shot HSE06": -0.36, "methods_agree_on_the_sign": "yes"}, "a_triplet's_energy_over_this_state_in_r²SCAN+rVV10": "about 2.2. "}, "r²SCAN+rVV10_structure": {"about": "Coordinations are Hoppe's effective ones, with their weighted bond lengths. An anion's charge is Bader's, with its hydrogens'. A face's anions are those down to 1.2 Å under its outer layer of cations.", "space_group_within_0.05_A": "P2/c", "its_cut_leaves_two_like_faces": true, "the_crystal": {"coordination": 6.0, "bond_A": 1.887, "bader_charge_e": 2.6, "anions": ["8 O on 3 cations at 1.89 Å, -1.30 e"]}, "layers_of_cations_from_the_top": {"coordination": [4.8, 6.0, 6.0, 4.8], "bond_A": [1.883, 1.887, 1.887, 1.883], "bader_charge_e": [2.34, 2.59, 2.59, 2.34]}, "spacings_between_them_A": [3.112, 3.117, 3.111], "their_changes_from_the_crystal's_percent": [-0.1, 0.1, -0.1], "each_face's_anions_and_any_foreign_ones_inside": {"top": ["2 N on 3 cations at 1.87 Å, -1.50 e", "1 O on 2 cations at 1.80 Å, -1.20 e", "3 O on 3 cations at 1.94 Å, -1.27 e"], "bottom": ["2 N on 3 cations at 1.87 Å, -1.50 e", "1 O on 2 cations at 1.80 Å, -1.20 e", "3 O on 3 cations at 1.94 Å, -1.27 e"]}, "cell_A": [[5.749, 0.0, 0.0], [0.0, 6.228, 0.0], [0.0, 0.0, 25.8]], "fractional_positions": {"O": "0.0007 0.9991 0.7290; 0.7441 0.7105 0.6862; 0.2573 0.2876 0.6861; 0.5007 0.9990 0.6398; 0.0006 0.9990 0.6312; 0.0006 0.4992 0.6076; 0.5006 0.4992 0.6063; 0.2520 0.8052 0.5609; 0.7490 0.1934 0.5609; 0.2520 0.1935 0.5604; 0.7490 0.8050 0.5604; 0.0005 0.4993 0.5136; 0.5005 0.4993 0.5128; 0.5005 0.9991 0.4872; 0.0005 0.9991 0.4864; 0.7490 0.3049 0.4396; 0.2520 0.6934 0.4396; 0.2520 0.3051 0.4392; 0.7491 0.6933 0.4391; 0.5006 0.9992 0.3937; 0.0006 0.9991 0.3924; 0.0006 0.4986 0.3688; 0.5007 0.4987 0.3603; 0.2572 0.7874 0.3139; 0.7441 0.2102 0.3138; 0.0007 0.4988 0.2710", "N": "0.2570 0.6805 0.6938; 0.7443 0.3176 0.6938; 0.7443 0.8173 0.3062; 0.2570 0.1803 0.3062", "Ge": "0.0007 0.4990 0.6822; 0.7725 0.0182 0.6815; 0.2288 0.9798 0.6814; 0.5007 0.4991 0.6790; 0.5005 0.9993 0.5617; 0.7497 0.4996 0.5602; 0.2514 0.4991 0.5602; 0.0005 0.9993 0.5595; 0.0005 0.4993 0.4405; 0.2514 0.9990 0.4398; 0.7497 0.9995 0.4398; 0.5005 0.4992 0.4383; 0.5007 0.9989 0.3210; 0.2288 0.4796 0.3186; 0.7725 0.5180 0.3185; 0.0006 0.9989 0.3178"}}, "run_times": ["a crystal's r²SCAN+rVV10 relaxation in VASP, with steps from PET-MAD (6 atoms): 347 s on 16 vCPUs (AMD EPYC).", "a search of the faces with the learned potential PET-MAD, 5 runs (24 to 46 atoms): 70 to 302 s each on 16 vCPUs (AMD EPYC, Intel Xeon).", "a film's r²SCAN+rVV10 relaxation in VASP, with steps from PET-MAD, 4 runs (24 to 46 atoms): 463 to 1,245 s each on 16 vCPUs (AMD EPYC).", "relaxations with the learned potential PET-MAD, 2 runs (46 atoms): 21 to 43 s each on 8 vCPUs (AMD EPYC).", "a film's single points in VASP, in r²SCAN+rVV10, r²SCAN, PBEsol and the LDA, with Bader's charges by critic2, 2 runs (24 to 46 atoms): 715 to 2,094 s each on 16 vCPUs (AMD EPYC, Intel Xeon).", "a film's r²SCAN+rVV10 single point in VASP, as a triplet (46 atoms): 1,818 s on 16 vCPUs (Intel Xeon).", "a film's one-shot HSE06 single point in VASP, after one in r²SCAN+rVV10, 2 runs (24 to 46 atoms): 902 to 1,217 s each on 16 vCPUs (AMD EPYC).", "a crystal's single points in VASP, in r²SCAN+rVV10, r²SCAN, PBEsol and the LDA, with Bader's charges by critic2, 2 runs (6 to 12 atoms): 170 to 456 s each on 8 vCPUs (AMD EPYC, Intel Xeon).", "a crystal's one-shot HSE06 single point in VASP, after one in r²SCAN+rVV10, 3 runs (6 to 12 atoms): 287 to 627 s each on 16 vCPUs (AMD EPYC, Intel Xeon).", "a crystal's single points in VASP, in r²SCAN+rVV10, r²SCAN, PBEsol and the LDA, with Bader's charges by critic2 (6 atoms): 267 s on 16 vCPUs (AMD EPYC).", "a molecule's r²SCAN+rVV10 relaxation in VASP, and its single points in the other functionals, 2 runs (3 to 4 atoms): 344 to 457 s each on 16 vCPUs (AMD EPYC, Intel Xeon)."]}